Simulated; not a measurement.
{"step": "a step that breaks O237–H239 and forms Si182–O237 and O188–H239, which the search gave in place of Si–O + H₂O → Si–OH + H–O", "site": "one of the stack's own Si–O bonds", "place": "1.4 Å into the amorphous Si₄O₅N₂ from interface 1, Si(001) under Si₄O₅N₂", "stack": "Si₄O₅N₂ on Si(001)", "model": "The clean cell has 236 atoms and is 11.5 × 11.5 Å in the plane. It repeats 18 Å of Si and 11 Å of amorphous Si₄O₅N₂, with no vacuum. In the plane the Si has r²SCAN's lattice constant (a = 5.444 Å). The film is one small, fully bonded network of about 2.4 g/cm³, which stands in for the glass. The channel's atoms with one, two and three bonds to O or N number 4, 4 and 1 at interface 1, and 4, 5 and 3 at interface 2. The cell is one of 48 networks that were annealed by switching bonds under a model of springs, with six H atoms on chosen sorts of site. The learned potential PET-MAD relaxed the lowest, and r²SCAN chose among eight for a low energy, a clean gap, a small field in the channel and a usual density. The cell was aged until 47 anneals and pushes with PET-MAD proposed nothing that r²SCAN put 0.01 eV lower. r²SCAN then relaxed its atoms and its period. A real interface has many local structures, and this is only one.", "method": "Plane-wave PAW DFT in our DFT code, with waves that fade out about a cutoff of 510 eV and end at 561, the one k-point (¼, ¼, ¼) and 0.01 eV of Gaussian smearing. A model of springs sketched routes for this step, with its possible partners and the sides from which they meet. PET-MAD and another learned potential followed those, and proposed 4 routes. The meta-GGA r²SCAN took a single point at each one's top, and relaxed the ends of each, with all atoms free in a fixed lattice. It ran a climbing-image nudged elastic band of five inner images on 2 of them, and the one with about the lowest top is given, with a preference for the named bonds and for low ends. The screened hybrid HSE06 then relaxed that route's ends and band again. The values in the double range-separated hybrid HISS are single points on HSE06's structures. The values in r²SCAN+rVV10 and the GGA RPBE are single points on r²SCAN's structures. The periodic images of each stage's fitted dipole are removed by this study's own model of layered dielectrics. Every functional's start, top and end were solved with a search for lower electronic states. This is one step at one site of one model, and another mechanism can be lower. The energies have no vibrations, tunnelling or temperature.", "known_errors": "Against 10 measured activation energies of H₂'s reaction with dangling bonds and of the H's loss, with zero-point terms, HSE06 was 0.35 eV off on average (16% of their size). That missed our marks, but beat predicting no change between like cases. The others' mean misses were: HISS 0.36 eV (17%), r²SCAN 0.39 eV (18%). At the Si and Ge of a channel, its barriers counted from H₂ in the gas were on average 0.33 eV too low (21%), and its energies to free an H atom 0.48 eV too high (18%). Some of the measured barriers count from H₂ dissolved in the oxide, which could move that first error by 0.1 eV (6%) either way. Those are all in Si, SiGe, SiC or SiO₂, and no other material's, passivant's or step's energy was checked. In 162 cases drawn at random, a wider search from another seed found a top over 0.1 eV lower in r²SCAN for 11, by up to 1.05 eV (65% of its barrier). In 124 cases, VASP's r²SCAN barrier on the same structures differed by 0.01 eV on average (0.9%).", "notes": ["The path was begun for the named step, so a more direct one between these ends can be much lower.", "In HSE06 and r²SCAN the step between the relaxed ends differs from its name, as Si182–O188 is bonded at both ends.", "In HSE06 the program warned that an end may lie above its minimum, which would make the barrier from it too low."], "conventions": "The reaction energy is the end's less the start's. Each is this route's own local minimum, with the reactants or the products side by side, and their lowest form can lie well under it. Atoms keep their numbers in the clean stack, but for added ones and the site's own H, which follow those, and z runs across the layers. Each near atom is given in one periodic image, so a bond may cross the cell's edge. An IAO charge is an atom's charge in our DFT code's intrinsic atomic orbitals.", "bonds_in_HSE06": {"broken": ["O237–H239"], "formed": ["Si182–O237", "O188–H239"]}, "barrier_eV": {"HSE06": 1.94, "HISS": 2.02, "r²SCAN": 1.94, "r²SCAN+rVV10": 1.93, "RPBE": 2.09}, "reverse_barrier_eV": {"HSE06": 1.02, "HISS": 1.19, "r²SCAN": 1.02, "r²SCAN+rVV10": 1.03, "RPBE": 0.75}, "reaction_energy_eV": {"HSE06": 0.92, "HISS": 0.84, "r²SCAN": 0.91, "r²SCAN+rVV10": 0.9, "RPBE": 1.34}, "eV over the neutral site alone and H₂O in the gas": {"start": {"HSE06": -0.18, "HISS": -0.21, "r²SCAN": -0.36, "r²SCAN+rVV10": -0.56, "RPBE": 0.08}, "top": {"HSE06": 1.76, "HISS": 1.82, "r²SCAN": 1.58, "r²SCAN+rVV10": 1.37, "RPBE": 2.17}, "end": {"HSE06": 0.74, "HISS": 0.63, "r²SCAN": 0.55, "r²SCAN+rVV10": 0.34, "RPBE": 1.42}}, "agreement_of_the_functionals": {"spread_of_the_barrier": "0.16 eV, or 8% of HSE06's barrier", "all_give_the_reaction_energy_one_sign": true}, "paths": {"HSE06": {"distance_along_it_angstrom": [0.0, 1.86, 3.28, 5.25, 7.37, 9.06, 10.66], "uncorrected_energy_eV": [0.0, 0.05, 0.07, 0.39, 1.94, 1.19, 0.92], "lengths_angstrom": {"Si182–O188": [1.61, 1.61, 1.61, 1.62, 1.86, 1.88, 1.88], "Si182–O237": [4.45, 4.44, 4.31, 3.16, 1.78, 1.67, 1.66], "O188–H239": [2.78, 4.24, 3.32, 2.48, 1.15, 0.97, 0.97], "O237–H239": [0.96, 0.96, 0.96, 0.96, 1.25, 2.51, 3.05]}}, "r²SCAN": {"distance_along_it_angstrom": [0.0, 1.93, 3.38, 5.55, 6.8, 8.38, 10.14], "uncorrected_energy_eV": [0.0, 0.04, 0.21, 0.88, 1.94, 1.26, 0.91], "lengths_angstrom": {"Si182–O188": [1.61, 1.61, 1.61, 1.65, 1.87, 1.9, 1.88], "Si182–O237": [4.39, 4.09, 3.76, 2.14, 1.78, 1.67, 1.66], "O188–H239": [2.73, 3.91, 2.84, 2.41, 1.15, 0.97, 0.98], "O237–H239": [0.96, 0.96, 0.96, 0.97, 1.26, 2.44, 3.06]}}}, "hydrogen's_vibrations_in_r²SCAN": {"moving_atoms_with_all_others_held": ["H239"], "harmonic_modes_per_cm": {"start": [254, 1164, 3679], "top": ["603i", 1294, 1859], "end": [586, 1067, 3341]}, "zero_point_energy_to_add_eV": {"barrier": {"H": -0.121, "D": -0.085}, "reverse_barrier": {"H": -0.114, "D": -0.081}, "reaction_energy": {"H": -0.006, "D": -0.005}}}, "rates": {"about": "Estimates as (kT/h) exp(−barrier/kT), with any zero-point term above, and with no entropy or tunnelling. They are for atoms that already lie as at that end, so the supply of a reactant isn't in them. A barrier under 0.15 eV has none, nor has a path with no top between its ends, or an end that is held or that lies over a dip. The isotope ratio is from the harmonic partition functions of the modes above. An error of 0.1 eV is a factor of 18 at 125 °C, and of 6 at 400 °C.", "forward at 125 °C": {"log10_per_second": {"HSE06": -10.1, "HISS": -11.1, "r²SCAN": -10.1, "r²SCAN+rVV10": -10.0, "RPBE": -12.0}, "spread_in_decades": 2.0, "rate_over_that_with_D_for_every_moving_H": 3.5}, "forward at 400 °C": {"log10_per_second": {"HSE06": -0.5, "HISS": -1.1, "r²SCAN": -0.5, "r²SCAN+rVV10": -0.4, "RPBE": -1.6}, "spread_in_decades": 1.2, "rate_over_that_with_D_for_every_moving_H": 2.4}, "reverse at 125 °C": {"log10_per_second": {"HSE06": 1.5, "HISS": -0.7, "r²SCAN": 1.5, "r²SCAN+rVV10": 1.3, "RPBE": 4.9}, "spread_in_decades": 5.6, "rate_over_that_with_D_for_every_moving_H": 3.0}, "reverse at 400 °C": {"log10_per_second": {"HSE06": 6.4, "HISS": 5.1, "r²SCAN": 6.4, "r²SCAN+rVV10": 6.3, "RPBE": 8.4}, "spread_in_decades": 3.3, "rate_over_that_with_D_for_every_moving_H": 2.1}}, "electrons_in_HSE06": {"gap of Si, eV": 1.13, "start": {"iao_charges": {"O237": -0.78, "H238": 0.4, "H239": 0.39, "Si182": 1.71, "O188": -0.92}}, "top": {"iao_charges": {"O237": -0.77, "H238": 0.42, "H239": 0.39, "Si182": 1.7, "O188": -0.85}}, "end": {"iao_charges": {"O237": -0.85, "H238": 0.41, "H239": 0.39, "Si182": 1.68, "O188": -0.76}}}, "ends_in_HSE06": {"start": [{"atom": "O237", "bonds_angstrom": {"H239": 0.96, "H238": 0.961}, "bond_angles_degrees": [104.6]}, {"atom": "H238", "bonds_angstrom": {"O237": 0.961}}, {"atom": "H239", "bonds_angstrom": {"O237": 0.96}}, {"atom": "Si182", "bonds_angstrom": {"O188": 1.611, "O205": 1.624, "O199": 1.635, "N125": 1.775}, "bond_angles_degrees": [100.8, 101.7, 103.2, 106.8, 116.8, 128.5]}, {"atom": "O188", "bonds_angstrom": {"Si182": 1.611, "Si167": 1.641}, "bond_angles_degrees": [133.7]}], "end": [{"atom": "O237", "bonds_angstrom": {"H238": 0.957, "Si182": 1.659}, "bond_angles_degrees": [112.2]}, {"atom": "H238", "bonds_angstrom": {"O237": 0.957}}, {"atom": "H239", "bonds_angstrom": {"O188": 0.974}}, {"atom": "Si182", "bonds_angstrom": {"O205": 1.651, "O237": 1.659, "O199": 1.673, "N125": 1.848, "O188": 1.877}}, {"atom": "O188", "bonds_angstrom": {"H239": 0.974, "Si167": 1.687, "Si182": 1.877}, "bond_angles_degrees": [113.6, 120.7, 123.1]}]}, "near_atoms_in_HSE06_angstrom": {"start": {"H239": [-0.88, 1.16, 1.24], "O188": [0.22, -0.72, -0.49], "O237": [-1.57, 1.22, 1.91], "Si182": [-0.27, -0.46, -2.0], "H238": [-1.87, 2.13, 1.85], "Si167": [-0.12, -1.87, 0.64], "O227": [1.49, 1.1, 1.59], "O189": [0.83, -1.39, 1.85], "N140": [-1.8, -1.89, 0.74], "Si154": [2.1, -0.39, 1.66], "O199": [1.13, -0.3, -2.83], "N125": [-1.52, -1.72, -2.17], "O202": [2.99, -0.58, 0.3], "O205": [-1.13, 0.89, -2.27], "N128": [1.32, 2.88, -0.48], "Si163": [-2.63, -1.74, -0.8], "Si179": [1.87, 2.6, 1.13], "O211": [0.39, -3.35, 0.22], "N132": [-3.68, -0.53, -0.05], "H150": [-1.02, 3.8, 0.31], "H146": [-0.24, 1.46, 3.67], "Si149": [-0.01, 4.02, -0.73], "O213": [3.08, -1.95, -2.07], "Si157": [3.71, -1.74, -0.57], "Si115": [1.9, 0.8, -3.85], "O186": [-3.22, -1.02, 3.06], "O185": [3.46, -3.07, 0.3], "Si114": [-1.54, 1.39, -3.81], "N145": [-0.07, 1.89, 4.57], "Si117": [2.52, -3.09, -3.13], "O187": [2.31, -4.37, -2.16], "O190": [-1.53, 4.34, 2.77], "O217": [-2.56, 2.97, 4.79]}, "top, those over 0.1 Å from the start": {"H239": [0.0, 0.0, 0.0], "O188": [0.43, -0.98, -0.43], "O237": [-0.75, 0.87, -0.49], "Si182": [-0.45, -0.21, -1.88], "H238": [-1.68, 1.0, -0.28], "Si167": [-0.06, -2.03, 0.74], "O189": [0.89, -1.48, 1.93], "O199": [1.01, 0.01, -2.62], "N125": [-1.49, -1.7, -2.02], "O205": [-1.5, 0.71, -2.72], "O211": [0.42, -3.5, 0.33], "H146": [-0.08, 1.23, 3.79], "Si115": [1.82, 0.88, -3.78], "Si114": [-1.64, 1.41, -4.16]}, "end, those over 0.1 Å from the start": {"H239": [1.39, -1.72, -1.21], "O188": [0.48, -1.56, -0.89], "O237": [-0.59, 0.41, -0.31], "Si182": [-0.4, -0.2, -1.84], "H238": [-1.22, 1.13, -0.28], "Si167": [-0.07, -2.06, 0.62], "O189": [0.81, -1.32, 1.73], "N140": [-1.75, -1.94, 0.67], "O199": [1.07, 0.0, -2.62], "N125": [-1.64, -1.52, -2.2], "O205": [-1.31, 1.01, -2.51], "O211": [0.47, -3.56, 0.57], "H150": [-1.02, 3.67, 0.25], "H146": [-0.08, 1.23, 3.79], "O213": [2.97, -1.91, -2.01], "Si115": [1.85, 0.9, -3.79], "Si114": [-1.6, 1.46, -4.04], "O187": [2.2, -4.31, -2.11], "O190": [-1.57, 4.15, 2.82], "O217": [-2.57, 2.89, 4.87]}}, "other_routes_in_r²SCAN": ["Its top lies 0.02 eV over the given one's, and in it Si182–O188 doesn't change as named."], "run_times": ["r²SCAN relaxation in our DFT code (236 atoms): 60 s on 16 vCPUs (AMD EPYC).", "r²SCAN single point with a search for lower states in our DFT code, 4 runs (236 to 239 atoms): 93 to 428 s each on 16 vCPUs (AMD EPYC, Intel Xeon).", "sketches of the reaction's routes from a model of springs: 4 s on 2 vCPUs (Intel Xeon).", "searches for saddles and their ends with a learned potential, and not DFT (239 atoms): 110 s on one shared H100.", "r²SCAN single point in our DFT code, 4 runs (239 atoms): 41 to 97 s each on 16 vCPUs (Intel Xeon).", "r²SCAN relaxation of a reaction's end in our DFT code, 8 runs (239 atoms): 43 to 345 s each on 16 vCPUs (AMD EPYC, Intel Xeon).", "search of the reaction's routes with the learned potential PET-MAD (239 atoms): 1,209 s on 16 vCPUs (AMD EPYC).", "r²SCAN elastic band in our DFT code, 2 runs (239 atoms): 1,075 to 2,973 s each on 16 vCPUs (AMD EPYC, Intel Xeon).", "HSE06 relaxation in our DFT code (236 atoms): 245 s on 16 vCPUs (AMD EPYC).", "HSE06 single point with a search for lower states in our DFT code (236 atoms): 29 s on one H200.", "HSE06 relaxation of a reaction's end in our DFT code, 2 runs (239 atoms): 264 to 477 s each on 16 vCPUs (AMD EPYC, Intel Xeon 6975P-C).", "HSE06 elastic band in our DFT code (239 atoms): 4,513 s on 32 vCPUs (Intel Xeon).", "HSE06 single point with a search for lower states in our DFT code, 3 runs (239 atoms): 34 to 45 s each on one H100.", "HISS single point with a search for lower states in our DFT code, 3 runs (239 atoms): 56 to 80 s each on one H100.", "HISS single point with a search for lower states in our DFT code (236 atoms): 48 s on one H200.", "RPBE single point with a search for lower states in our DFT code, 4 runs (236 to 239 atoms): 73 to 314 s each on 16 vCPUs (AMD EPYC, Intel Xeon).", "r²SCAN+rVV10 single point with a search for lower states in our DFT code, 4 runs (236 to 239 atoms): 83 to 316 s each on 16 vCPUs (AMD EPYC, Intel Xeon).", "r²SCAN displacements of hydrogen in our DFT code, 3 runs (239 atoms): 172 to 288 s each on 16 vCPUs (AMD EPYC, Intel Xeon)."]}